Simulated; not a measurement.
{"formula": "CaPuO2Br", "space_group": "P2_1/m", "property": "magnetic ordering temperature, exchange couplings and magnons", "method": {"name": "r²SCAN+U (U = 1 eV on Pu) fit to collinear orders' energies, with a classical Monte Carlo", "program": "The DFT code and UppASD 6.0.2", "known_error": "Our tests had too few crystals with such spins to give its error."}, "notes": ["The couplings are from the energies of collinear orders, with the relaxed crystal held. 14 runs were made, in cells of up to 20 atoms. The k-meshes have 24 to 48 points. The order's distortion, which is averaged out of the structure, is left out of these runs too. It lowers the calculated order, so the model can understate that order's stability and its ordering temperature.", "The Curie–Weiss temperature is much rougher than an ordering temperature, and can have the wrong sign where couplings compete.", "With the same couplings, quantum spins S would have mean-field and Curie–Weiss temperatures (S + 1)/S times as large as these classical ones.", "With a U the couplings and magnons may still be too strong. Classical spins order too low, which can hide that in the temperature.", "The remaining notes are on the crystal's structure and ground state.", "With spin–orbit coupling a gap in r²SCAN+U is usually too narrow, so it needn't be nearer the real one than the gap without.", "r²SCAN+U can choose the wrong magnetic order, or give one to a crystal that really has none."], "caution": "Some of these results are doubtful; see the notes after them.", "structure": {"cell": {"a": 6.693, "b": 4.216, "c": 7.87, "beta": 103.9}, "sites": [["Ca", "2e", 0.1403, 0.25, 0.4044], ["Pu", "2e", 0.1702, 0.25, 0.9069], ["O", "2e", 0.9684, 0.25, 0.1069], ["O", "2e", 0.9923, 0.25, 0.6359], ["Br", "2e", 0.5272, 0.25, 0.2589]], "relaxed_in": "r²SCAN+U (U = 1 eV on Pu)", "starting_structure": "a calculated one from the Open Quantum Materials Database"}, "values": {"neel_temperature_K": null}, "ground_state": {"method": "r²SCAN+U", "program": "dft", "energy_above_hull_meV_per_atom": 21, "magnetic_order": "antiferromagnetic"}, "notes_on_the_results": {"notes": ["Because of the f moments of Pu, none of the figures below is given as a value.", "They are fitted to E = −Σ J e·e over pairs of unit vectors, so a positive J favours parallel spins. There are 5 couplings, out to 6.7 Å, which take in those of longer bonds. Of the couplings, 1 is too small to tell from none, and taken as none. The fit misses the energies by 0.02 meV per spin, where those energies span 7.9 meV per spin. The spins are Pu 5.0 μB, by the orders' net moments. Spin–orbit coupling is left out, and the functional describes the f moments of Pu badly, so what follows may be far from the truth.", "The chief couplings in meV, each with the first atom's number of such neighbours and how their spins lie: Pu–Pu +2.48 (2 at 3.66 Å, parallel), +2.44 (2 at 4.22 Å, parallel), −0.49 (2 at 4.79 Å, opposed), +0.04 (2 at 6.69 Å, opposed).", "All of one atom's couplings add up to: Pu +10.7 meV. In such a sum each counts as positive where it favours this order. In the model, parallel spins lie 0.90 meV per spin above this order, with the structure held.", "In the model this order is stable against every small turn, so no spiral, canting or other order lies lower.", "In a classical Monte Carlo (UppASD) it orders at 14 K, against 41 K in mean field. In one direction its order has next to no stiffness, since its layers or chains are hardly coupled or since couplings cancel, and a lone layer or chain of such spins never quite orders. So the Monte Carlo's figure is only an estimate: the temperature at which the order spreads across the finite sample that was simulated, or across one of its layers. Whether and where the real crystal orders would depend on its anisotropy and on quantum fluctuations, which are left out. The Curie–Weiss temperature is +35 K for these classical spins.", "Magnons, by UppASD's linear spin-wave theory without anisotropy: their band is 6.5 meV wide, and long waves travel at 0.61 km/s in the fastest direction. The long waves' speed in the slowest direction couldn't be settled.", "The remaining notes are on the crystal's structure and ground state.", "The ground state's moments on plutonium are the spins alone, without the orbital moments that spin–orbit coupling brings. The real moments on plutonium, and their order, may be quite different, or they may vanish.", "An order of the f orbitals shifts atoms by up to 0.05 Å, which is averaged out in the structure that is given."]}, "run_times": {"this_property": ["r²SCAN+U single point, 12 runs (spin-polarised): from 64 s (10 atoms, 48 k-points) to 11 min (20 atoms, 24 k-points) on 4 vCPUs (Intel Xeon), summing to 57 min.", "r²SCAN+U single point, 2 runs (20 atoms, 24 k-points, spin-polarised): 52 to 58 s each on 16 vCPUs.", "UppASD, classical Heisenberg Monte Carlo temperature scan with the model's ground state and spin waves (4 spins and 16 couplings per cell, supercells of some thousands of spins): 16 s on 16 vCPUs (AMD EPYC).", "Together these used 4.3 vCPU-hours."]}}